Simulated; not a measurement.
{"formula": "Zr3Ru4In", "space_group": "R-3m", "property": "surface energy and work function", "of": {"face": "(0 1 -1 2)", "termination": "half a plane of Zr, with 2 Ru at 0.97 Å beneath it as cut"}, "method": {"name": "r²SCAN on a slab", "program": "dft", "known_error": "In our r²SCAN tests, work functions were 0.2 eV too low on average and up to 0.7 (37 faces of 16 crystals), and five elements' mean surface energies within 21% of measurement; compounds' are untested."}, "notes": ["The surface stress is rough: in our test on one face of a metal, it went from 0.8 to 1.9 N/m with the mesh and the thickness.", "The cut leaves half of one plane on each side, and a face that ends in a whole plane can have very different values.", "The cut breaks 27.5 Zr–Ru (2.76 to 2.86 Å), 11.0 Ru–Ru (3.19 to 3.22 Å), 11.0 Zr–In (3.19 Å), 5.5 Ru–In (2.84 Å) and 5.5 Zr–Zr (3.29 Å) bonds per nm², for the two new faces together.", "The slab is bare and stoichiometric. A learned potential (PET-OMat) chose its cut and starting positions, from which r²SCAN relaxed it. A reconstruction may have been missed, and no other thickness was tried."], "structure": {"cell": {"a": 4.588, "c": 22.378}, "sites": [["Zr", "3a", 0, 0, 0], ["Zr", "6c", 0, 0, 0.246], ["Ru", "6c", 0, 0, 0.1213], ["Ru", "6c", 0, 0, 0.3731], ["In", "3b", 0, 0, 0.5]], "relaxed_in": "r²SCAN", "starting_structure": "a calculated one from the Alexandria database", "slab": {"atoms": 24, "thickness_A": 11.2, "surface_cell": {"a": 4.59, "b": 7.92, "gamma": 90.0}}}, "values": {"surface_energy_J_per_m2": 2.45, "work_function_eV": 3.28, "tensile_surface_stress_averaged_over_directions_N_per_m": 1.3, "outer_atoms_move_out_from_slab_middle_A": {"Zr": -0.26}}, "ground_state": {"method": "r²SCAN", "program": "dft", "energy_above_hull_meV_per_atom": 0, "magnetic_order": "none"}, "notes_on_the_results": {"notes": ["Another cut of this face gives 2.56 J/m², as the mean of its two sides.", "Another cut of this face gives 2.47 J/m², as the mean of its two sides."]}, "run_times": {"this_property": ["The learned potential PET-OMat, first guess at the structure, which DFT may not use (8 atoms): 7 s on 4 vCPUs (Intel Xeon).", "The learned potential PET-OMat, screening and relaxations of candidate slabs, 4 runs (at most 112 atoms): from 31 s (1 face) to 1.9 min (15 faces) on 16 vCPUs, summing to 3.7 min.", "r²SCAN relaxation in a fixed cell (16 atoms, 64 k-points, cell with vacuum, 5 steps): 44 s on 4 vCPUs (Intel Xeon 6975P-C).", "r²SCAN relaxation in a fixed cell (32 atoms, 40 k-points, cell with vacuum, 5 steps): 4 s on one H100 GPU.", "r²SCAN relaxation in a fixed cell, 5 runs (cell with vacuum): from 59 s (24 atoms, 40 k-points, 5 steps) to 2.1 min (24 atoms, 64 k-points, 7 steps) on 16 vCPUs, summing to 6.7 min.", "r²SCAN single point, 7 runs: from 27 s (8 atoms, 1,296 k-points) to 5.1 min (48 atoms, 48 k-points, cell with vacuum) on 4 vCPUs, summing to 21 min.", "r²SCAN single point, 5 runs: from 40 s (8 atoms, 1,512 k-points) to 1.9 min (24 atoms, 84 k-points, cell with vacuum) on 16 vCPUs (Intel Xeon), summing to 7.1 min.", "Together these used 6.2 vCPU-hours and 4 s of an H100.", "These runs were for 7 cuts of its faces together."]}}